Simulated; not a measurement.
{"title": "Ag dissolved in TaSi₂", "series": ["Ag in silicides, between the sites", "Ag in silicides, on a metal's site", "Ag in silicides, on a non-metal's site", "Guests in TaSi₂, between the sites", "Guests in TaSi₂, on the Si site", "Guests in TaSi₂, on the Ta site"], "method": "Plane-wave PAW DFT in our DFT code, in a neutral periodic cell of the ideal crystal, of fixed size, at 0 K, with no zero-point energy or spin–orbit coupling. The learned potential PET-OMat-S 1.0 proposed starting structures, and gives none of the values. r²SCAN relaxed them with quicker settings: a 2×2×2 k-mesh, a smearing of 0.2 eV, coarser grids, larger cores for a host's late metals, and plane waves that fade out around 390 eV. r²SCAN's energies are single points at those structures, on a 5×5×5 mesh (interpolated from a coarser one) with that cutoff at 450 eV and a search for lower electronic and magnetic states, and are extrapolated from a smearing of 0.1 eV to none. PBEsol, RPBE and optB86b-vdW gave single points on the coarse mesh, with spin only where r²SCAN has moments and with those structures stretched to each one's own lattice, and take r²SCAN's correction for the mesh. Tantalum has 13 valence electrons.", "definitions": "A solution energy is that of putting one guest atom in the crystal, and is positive where that costs energy. The guest comes from face-centred cubic Ag. A removed host atom goes to a reservoir at either of two limits. Each is where the host meets that pure element (body-centred cubic Ta; diamond-cubic Si) or, if that comes first, where the other element's vacancies cost nothing. Each method has its own limits, which are named as in r²SCAN. These are outer bounds, which ignore antisites, the host's other compounds and any that the guest would form. A relaxation volume is by how much the defect would swell the crystal at a fixed shape (which the bulk modulus also assumes), from the cell's pressure. The strain energy is roughly what that swelling would take off the solution energy, and hasn't been taken off. A route's highest saddle includes the making of any vacancy, and so is its activation energy in equilibrium, along its easiest direction. Routes and sites that aren't listed aren't compared, and may be lower.", "known_errors": "These solution energies haven't been checked against measurements. Interstitials' barriers in compounds haven't been checked against measurements. In compounds, activation energies were on average 51% off the measured ones, and 9 of 10 were too high. That misses our mark for the values. In tests, a final mesh 1.6 times as dense moved 9 solution energies by 0.03 eV on average (0.9% of their size, and 0.06 eV at most). Cells of twice the size moved 15 solution energies by 0.05 eV on average (1.4% of their size, and 0.19 eV at most). VASP in our DFT code's place moved 9 solution energies by 0.01 eV on average (0.3% of their size, and 0.03 eV at most).", "doubts": ["Some of these results are doubtful; see the notes after them."], "host": {"name": "TaSi₂", "structure": "CrSi₂ type", "space_group": "P6_222 (180)", "r²SCAN lattice constants, Å": [4.777, 4.777, 6.556], "r²SCAN bulk modulus, GPa": 196, "supercell": "162 sites, at least 13.11 Å from their images", "formation energy, eV per atom": {"r²SCAN": -0.46, "PBEsol": -0.58, "RPBE": -0.44, "optB86b-vdW": -0.45}, "r²SCAN mean Bader charges, e": {"Ta": 0.94, "Si": -0.47}, "r²SCAN chemical potentials, in eV from the pure elements'": {"Ta-rich": {"Ta": 0.0, "Si": -0.69}, "Si-rich": {"Ta": -1.38, "Si": 0.0}}}, "sites": {"on the Ta site": {"solution energy, eV": {"against pure Ta": {"r²SCAN": 4.17, "PBEsol": 3.69, "RPBE": 3.74, "optB86b-vdW": 3.7}, "Ta-rich": {"r²SCAN": 4.17, "PBEsol": 3.69, "RPBE": 3.74, "optB86b-vdW": 3.7}, "Si-rich": {"r²SCAN": 2.79, "PBEsol": 1.95, "RPBE": 2.41, "optB86b-vdW": 2.33}}, "agreement": "r²SCAN, PBEsol, RPBE and optB86b-vdW put its value against pure Ta from 3.69 to 4.17 eV, a spread of 12% of r²SCAN's value.", "in r²SCAN": {"guest's nearest atoms' distances, Å": {"Si": [2.64, 2.64, 2.64, 2.64, 2.79, 2.8, 2.8, 2.8, 2.93, 2.93], "Ta": [3.24, 3.24, 3.24, 3.24]}, "guest's Bader charge, e": -0.14, "guest's Bader volume, Å³": 15.6, "guest's moment, μB": 0.0, "relaxation volume, Å³": 3.3, "those distances in the perfect crystal, Å": {"Si": [2.6, 2.6, 2.6, 2.6, 2.72, 2.72, 2.72, 2.72, 2.83, 2.83], "Ta": [3.24, 3.24, 3.24, 3.24]}, "guest's distance from the site, Å": 0.0, "largest move of a host atom, Å": 0.1, "strain energy of the fixed cell, eV": 0.0, "atoms around the guest (x y z from it, Å)": "Si 1.21 -0.65 -2.25; Si -1.21 0.66 -2.25; Si -1.21 -0.65 2.25; Si 1.21 0.66 2.25; Si 2.44 -1.36 0.04; Si -2.44 1.36 0.04; Si -2.45 -1.36 -0.03; Si 2.44 1.36 -0.03; Si 0.00 -2.93 0.00; Si 0.00 2.93 0.00; Ta -1.19 -2.06 -2.19; Ta 1.19 2.07 -2.19; Ta 1.19 -2.06 2.20; Ta -1.19 2.07 2.20"}}, "on the Si site": {"solution energy, eV": {"against pure Si": {"r²SCAN": 2.02, "PBEsol": 1.97, "RPBE": 1.87, "optB86b-vdW": 1.8}, "Ta-rich": {"r²SCAN": 1.33, "PBEsol": 1.1, "RPBE": 1.2, "optB86b-vdW": 1.12}, "Si-rich": {"r²SCAN": 2.02, "PBEsol": 1.97, "RPBE": 1.87, "optB86b-vdW": 1.8}}, "agreement": "r²SCAN, PBEsol, RPBE and optB86b-vdW put its value against pure Si from 1.80 to 2.02 eV, a spread of 11% of r²SCAN's value.", "in r²SCAN": {"guest's nearest atoms' distances, Å": {"Si": [2.57, 2.57, 2.69, 2.72, 2.72, 3.17, 3.17, 3.24, 3.24], "Ta": [2.71, 2.71, 2.83, 2.83, 2.86]}, "guest's Bader charge, e": -0.54, "guest's Bader volume, Å³": 15.6, "guest's moment, μB": 0.0, "relaxation volume, Å³": 7.0, "those distances in the perfect crystal, Å": {"Si": [2.55, 2.55, 2.62, 2.83, 2.83, 3.15, 3.15], "Ta": [2.6, 2.6, 2.72, 2.72, 2.83]}, "guest's distance from the site, Å": 0.07, "largest move of a host atom, Å": 0.13, "strain energy of the fixed cell, eV": 0.01, "atoms around the guest (x y z from it, Å)": "Si -0.07 -1.36 -2.19; Si -1.21 0.61 2.19; Si -2.33 -1.34 0.00; Ta -0.02 1.43 -2.30; Ta 1.23 -0.73 2.30; Si 2.39 -1.31 0.01; Si 0.06 2.72 -0.01; Ta -2.46 1.40 0.00; Ta -0.01 -2.83 0.00; Ta 2.48 1.43 0.00; Si -2.32 -0.04 -2.16; Si -1.19 -1.98 2.17; Si 2.40 -0.02 -2.17; Si 1.18 2.09 2.18"}}, "added, as an interstitial": {"solution energy, eV": {"r²SCAN": 5.64, "PBEsol": 5.4, "RPBE": 5.43, "optB86b-vdW": 5.3}, "agreement": "r²SCAN, PBEsol, RPBE and optB86b-vdW put it from 5.30 to 5.64 eV, a spread of 6% of r²SCAN's value.", "in r²SCAN": {"form": "The guest lies off the sites, 1.7 Å from the nearest.", "guest's nearest atoms' distances, Å": {"Si": [2.25, 2.25, 2.25, 2.25], "Ta": [2.73, 2.73, 2.73, 2.73]}, "guest's Bader charge, e": -1.71, "guest's Bader volume, Å³": 18.1, "guest's moment, μB": 0.0, "relaxation volume, Å³": 25.9, "atoms around the guest (x y z from it, Å)": "Si -1.36 1.13 -1.38; Si 1.36 -1.13 -1.38; Si 1.36 1.14 1.38; Si -1.35 -1.14 1.38; Ta -1.19 2.18 1.14; Ta 1.20 -2.18 1.14; Ta 1.20 2.17 -1.14; Ta -1.20 -2.17 -1.14", "strain energy of the fixed cell, eV": 0.18}}}, "compared": {"Ta-rich": {"lowest of these sites": {"r²SCAN": "Si site", "PBEsol": "Si site", "RPBE": "Si site", "optB86b-vdW": "Si site"}, "each route's highest saddle over the guest on its lowest site, eV": {"as an interstitial": {"r²SCAN": 5.14, "PBEsol": 5.13, "RPBE": 4.93, "optB86b-vdW": 4.97}, "by Ta vacancies": {"r²SCAN": 11.66, "PBEsol": 11.28, "RPBE": 10.65, "optB86b-vdW": 10.83}, "by Si vacancies": {"r²SCAN": 2.22, "PBEsol": 2.31, "RPBE": 1.96, "optB86b-vdW": 2.08}}, "lowest of these routes": {"r²SCAN": "by Si vacancies", "PBEsol": "by Si vacancies", "RPBE": "by Si vacancies", "optB86b-vdW": "by Si vacancies"}}, "Si-rich": {"lowest of these sites": {"r²SCAN": "Si site", "PBEsol": "Ta site", "RPBE": "Si site", "optB86b-vdW": "Si site"}, "each route's highest saddle over the guest on its lowest site, eV": {"as an interstitial": {"r²SCAN": 4.45, "PBEsol": 4.28, "RPBE": 4.26, "optB86b-vdW": 4.29}, "by Ta vacancies": {"r²SCAN": 8.22, "PBEsol": 6.94, "RPBE": 7.31, "optB86b-vdW": 7.43}, "by Si vacancies": {"r²SCAN": 2.91, "PBEsol": 3.2, "RPBE": 2.63, "optB86b-vdW": 2.76}}, "lowest of these routes": {"r²SCAN": "by Si vacancies", "PBEsol": "by Si vacancies", "RPBE": "by Si vacancies", "optB86b-vdW": "by Si vacancies"}}}, "notes_on_the_results": {"doubts": ["The route by Ta vacancies has doubts, which its own record lists."]}, "run_times": ["r²SCAN relaxation of the perfect supercell, in our DFT code (162 atoms): 145 s on 16 vCPUs (AMD EPYC).", "r²SCAN single points at the full cutoff, on the fine mesh with a search for lower electronic states, and on the coarse mesh, in our DFT code, 10 runs (162 to 163 atoms): 407 to 736 s each on 32 vCPUs (AMD EPYC, Intel Xeon).", "single points in PBEsol, RPBE, optB86b-vdW, in our DFT code, 4 runs (162 to 163 atoms): 154 to 2,478 s each on 8 vCPUs (AMD EPYC, Intel Xeon).", "relaxations of a reference crystal or molecule in each functional, in our DFT code, 8 runs (1 to 9 atoms): 5 to 46 s each on 8 vCPUs (AMD EPYC).", "a search for single sites' forms with the learned potential PET-OMat-S 1.0, which only proposes structures, 2 runs (162 atoms): 84 to 95 s each on 4 vCPUs (AMD EPYC).", "r²SCAN relaxations of one site, in our DFT code, 2 runs (162 atoms): 150 to 158 s each on 8 vCPUs (AMD EPYC).", "a search for forms and paths with the learned potential PET-OMat-S 1.0, which only proposes structures (163 atoms): 1,243 s on 8 vCPUs (AMD EPYC).", "a stretch of the search for the lowest path, which is many r²SCAN relaxations and elastic bands, in our DFT code, 5 runs (163 atoms): 1,119 to 3,465 s each on 16 vCPUs (AMD EPYC, Intel Xeon)."]}